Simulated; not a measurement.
{"series": "Capture at the levels of Bi_Sn in rutile SnO₂", "what_changes": "the charge", "about": "These values are gathered from the members' own records, and the series may have further members that aren't given here. A pair of members is compared in the methods that have both. The methods disagree on it if two put it in opposite orders, each by more than any stated margin, and it's otherwise too close to tell if one is within that margin. Signs are counted likewise. A percentage is null where the mean size is within the margin. Agreement between methods doesn't show that they're right.", "quantities": [{"quantity": "the level above the valence band, in eV", "methods_and_checks": ["DFT, in supercells of 120 to 224 sites, with the screened hybrid HSE06, r²SCAN with 1/ε∞ of exact exchange (DD-r²SCAN), the middle-range hybrid HISS and plain r²SCAN. Each has its own band edges and its own curves, along the line between the two charges' minima. A small v is a vacancy. HSE06's levels passed their lab check, missing 55 measured ones, mostly in Si, Ge and GaN, by 0.13 eV on average (10% of the gap), while HISS's and r²SCAN's failed it. HSE06's differences within a host missed by 0.14 eV, nearly their own mean size, its only three in oxides were about 0.4 eV too shallow, and no gate oxide or silicon nitride was checked."], "members": [{"member": "(+1/0)", "HSE06": 2.37, "DD-r²SCAN": 2.94, "HISS": 3.06}, {"member": "(0/-1)", "HSE06": 2.5, "DD-r²SCAN": 3.06, "HISS": 3.06, "r²SCAN": 1.72}]}, {"quantity": "the mean of the two charges' relaxation energies, in eV", "methods_and_checks": ["DFT, in supercells of 120 to 224 sites, with the screened hybrid HSE06, r²SCAN with 1/ε∞ of exact exchange (DD-r²SCAN), the middle-range hybrid HISS and plain r²SCAN. Each has its own band edges and its own curves, along the line between the two charges' minima. A small v is a vacancy. These missed their lab check: 20 in HSE06, mostly in GaN, were too large by 0.17 eV on average (53% of their mean), as an offset and not a factor, though changes within a host were good to 28%."], "members": [{"member": "(+1/0)", "note": "HSE06's, DD-r²SCAN's, HISS's and r²SCAN's rest on an extended curve.", "HSE06": 0.9, "DD-r²SCAN": 1.03, "HISS": 1.14, "r²SCAN": 0.78}, {"member": "(0/-1)", "HSE06": 0.75, "DD-r²SCAN": 0.84, "HISS": 0.93, "r²SCAN": 0.62}], "agreement": {"margin": 0.03, "all methods": {"on_each_member's_sign": {"agree": 2, "disagree": 0}, "on_each_pair's_order": {"disagree": 0}}, "DD-r²SCAN against HSE06": {"on_each_member's_sign": {"agree": 2, "disagree": 0}, "on_each_pair's_order": {"disagree": 0}, "mean_difference": 0.11, "mean_absolute_difference_as_percent_of_the_mean_size": 13.3, "mean_absolute_difference_in_changes_between_members_as_percent_of_their_mean_size": 26.7}, "HISS against HSE06": {"on_each_member's_sign": {"agree": 2, "disagree": 0}, "on_each_pair's_order": {"disagree": 0}, "mean_difference": 0.21, "mean_absolute_difference_as_percent_of_the_mean_size": 25.5, "mean_absolute_difference_in_changes_between_members_as_percent_of_their_mean_size": 40.0}, "r²SCAN against HSE06": {"on_each_member's_sign": {"agree": 2, "disagree": 0}, "on_each_pair's_order": {"disagree": 0}, "mean_difference": -0.125, "mean_absolute_difference_as_percent_of_the_mean_size": 15.2, "mean_absolute_difference_in_changes_between_members_as_percent_of_their_mean_size": 6.7}}}, {"quantity": "the classical barrier to capturing an electron, in eV, where the level is in the gap and the curves give one under 2.5", "methods_and_checks": ["DFT, in supercells of 120 to 224 sites, with the screened hybrid HSE06, r²SCAN with 1/ε∞ of exact exchange (DD-r²SCAN), the middle-range hybrid HISS and plain r²SCAN. Each has its own band edges and its own curves, along the line between the two charges' minima. A small v is a vacancy. These missed their lab check: half of 16 in HSE06 were 0.12 to 2.3 eV where the measured activation energy is under 0.09, so a high one doesn't show that the real capture is slow."], "members": [{"member": "(+1/0)", "note": "HSE06's, DD-r²SCAN's, HISS's and r²SCAN's rest on an extended curve.", "HSE06": 0.04, "DD-r²SCAN": 0.0, "HISS": 0.0, "r²SCAN": 0.07}, {"member": "(0/-1)", "note": "DD-r²SCAN's rests on an extended curve.", "HSE06": 0.05, "DD-r²SCAN": 0.0, "HISS": 0.0}]}, {"quantity": "the classical barrier to capturing a hole, in eV, where the level is in the gap and the curves give one under 2.5", "methods_and_checks": ["DFT, in supercells of 120 to 224 sites, with the screened hybrid HSE06, r²SCAN with 1/ε∞ of exact exchange (DD-r²SCAN), the middle-range hybrid HISS and plain r²SCAN. Each has its own band edges and its own curves, along the line between the two charges' minima. A small v is a vacancy. These missed their lab check: half of 16 in HSE06 were 0.12 to 2.3 eV where the measured activation energy is under 0.09, so a high one doesn't show that the real capture is slow."], "members": [{"member": "(+1/0)"}, {"member": "(0/-1)"}]}]}